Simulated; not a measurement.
{"title": "A matched pair for the selective deposition of C-doped Si: SiH₃Me, with no inhibitor, on bare Si and on HfO₂", "precursor": "SiH₃Me [methylsilane]", "series": ["Selective deposition: each precursor, with no inhibitor, on two surfaces. The first is bare Si(100), with buckled dimers (p(2×2)), and the second is amorphous HfO₂ with 6.7 OH per nm²", "Selective deposition: SiH₃Me [methylsilane], with no inhibitor, on two surfaces. The first is bare Si(100), with buckled dimers (p(2×2)), and the second is each member in turn"], "method": "Plane-wave PAW DFT, on periodic slabs. Learned potentials quenched any glass and proposed the poses and paths, and r²SCAN+rVV10 refined the lowest, so it gives the structures, bond lengths and charges. The other functionals' energies are single points on those structures, with hybrids only where the slab has a gap. A lower pose or path may exist, and only a few sorts of first reaction were searched.", "known_errors": "Such calculations failed our test of whether they predict a measured selectivity. A kinetic rule, which we fixed beforehand, turned their energies into a call of growth on one surface, on the other, or with no selectivity. It was right for 22 of 50 published cases (44%), where always saying “no selectivity” is right for 25. Of the 25 selective cases it got 6 and had 3 backwards, and it called 9 of the other 25 selective. Where all the functionals agreed it was right for 19 of 38. On 24 further cases it got 11, as does that same guess. This tests the slabs, the energies and that rule together, and says nothing of any one energy's accuracy. The simpler comparisons of rates that are given here weren't tested themselves, and neither they nor the methods' agreement should be read as a forecast of whether or where a film grows. Each surface is one small, ideal patch, which is taken to stay as it is. A rate is that of the most reactive site that was found, however scarce, so a face with few such sites can seem as reactive as one with many. Steps, grain boundaries, dirt, later reactions, the precursor's decomposition in the gas and the growth of nuclei are left out, so a ratio of first steps' rates isn't a film's selectivity. This method's transition states missed our check against measurements: r²SCAN+rVV10 put 18 of 19, mostly of small molecules on silicon and metals, lower against the gas than experiments do, and was off by 0.38 eV on average (76% of their mean size, or 3.7 decades in a rate at 250 °C), and rev-vdW-DF2 by 0.30 eV (59%). A second check judged r²SCAN+rVV10's mean errors by pass marks that we fixed beforehand. Its measurements are mostly of small molecules, and its desorptions mostly of weakly bound ones, near 200 K. The 55 free-energy barriers to desorption from metals were 22% off, mostly too high, which passes, but is no better than guessing one value for all (rev-vdW-DF2 was 30% off, mostly too low, and misses). Without Au and Ag r²SCAN+rVV10's error is 32%, which would miss. The 31 on bare oxides and graphite were 18% off, which passes (rev-vdW-DF2 was 29% off, and misses). The 20 prefactors of desorption were 1.5 decades off, mostly too high, which only just passes, but is no better than guessing one value for all. The 16 free-energy barriers to a first reaction on metals were 26% off, mostly too low, which misses (rev-vdW-DF2 was 26% off, mostly too low, and misses). The 14 free-energy barriers to a layer's decomposition on metals were 51% off, mostly too high, which misses, and is no better than guessing one value for all (rev-vdW-DF2 was 50% off, and misses). The worst was four times too high, in a perfect layer that left its fragments no free site, and 3 more layers gave no value. The 10 chances that a precursor reacts at a collision were 4.2 decades off, too high in 8, which misses, and is no better than guessing one value for all (rev-vdW-DF2 was 4.0 decades off, too high in 8, and misses). About half of those references are our estimates from the dose that saturates a face, whereas the calculation is for its best site. The 12 chances that H₂ or CH₄ reacts at a collision with a metal were 1.6 decades off, too high in 12, which passes (rev-vdW-DF2 was 1.0 decades off, too high in 10, and passes). The 43 full layers' densities were 27% off, which misses. On metals the outcome was right for 42 of 43 molecules that react on heating, and 18 of 27 that leave whole, which misses. Another 5 of its slowest cases hadn't ended. No rate was checked for a precursor of Mo, Ru or Hf, on a native oxide, or for any precursor on a layer.", "definitions": "Energies are electronic ones, in eV, with no zero-point term. A binding energy, a top and a reaction energy count from the surface and the molecule apart, and are negative where they lie lower. A reaction's top is its highest saddle, or what stands in for one, and its products may lie higher still. Its barrier is that top above the whole molecule's bound state, as it's given. No barrier was searched between that state and the gas or a path's start, so the desorption barrier is taken as the binding's size. A reaction's values are those of the site where its path was followed, and its product may lie lower at another. A table of the fastest reaction's rates takes each method's own fastest at each temperature. A star marks what is bound to the surface, and ·H a molecule or ligand that has taken up a hydrogen.", "rates": {"about": "Rates are by transition-state theory, from each named method's energies on r²SCAN+rVV10's structures, with a value for each temperature. The spread is the range of the methods' logarithms. rev-vdW-DF2 and optB88-vdW are close kin, so their agreement shows little. Gases are ideal, with their translation, rigid rotation, symmetry number and spin. Calculated vibrations are r²SCAN+rVV10's harmonic ones, of the whole molecule and of the surface's light atoms that it engages. A small imaginary one counts as real, and any under 50 cm⁻¹ is raised to that. Estimated vibrations come from a rule of ours, which turns a gas's rigid motions into soft vibrations and is fitted to calculated ones, so their prefactors are only typical ones. On 919 calculated states, most of them outside that fit, it misses the free energy's thermal part by 12% on average (about 13-fold in a rate at 280 °C), and by far more with bulky ligands, so it's shifted to match a like calculated state where there is one. Every site is taken to cover 0.2 nm², to match the calculated one, to ignore its neighbours and to trap each molecule that strikes it while it's empty. Desorption follows from that by detailed balance. “At once” marks a constant over kT/h, about 10¹³ s⁻¹, where this theory fails and no spread is given. A reaction's rate is how fast an unreacted site is converted for good, if that were its only reaction. A product can fall back until its by-product leaves, or until a further step uses it up, which is assumed to take a second. Only the time that a site spends unreacted is counted, so a rate can exceed that step's. The rate includes the wait for a molecule, so it can't exceed the collisions, and methods that all reach that limit may still differ on the barrier. Tunnelling, other conformers and a weakly bound molecule's free gliding are left out, so the spread isn't the whole error. These are single steps on an ideal face, and not rates of growth.", "celsius": [400, 500, 600], "pressures_Pa": {"precursor": 10}}, "surfaces": {"bare Si": {"is": "bare Si(100), with buckled dimers (p(2×2))", "note": "The p(2×2) buckling stands in for the real face's closely related c(4×2).", "slab's_band_edges_from_the_vacuum_eV": {"r²SCAN+rVV10": {"highest_filled": -5.35, "lowest_empty": -4.9}, "HSE06-D3(BJ)": {"highest_filled": -5.51, "lowest_empty": -4.7}}}, "HfO₂": {"is": "amorphous HfO₂ with 6.7 OH per nm²", "note": "This is one patch of 1.2 nm² of one glass, whose sites differ from each other and from other patches'.", "slab's_band_edges_from_the_vacuum_eV": {"r²SCAN+rVV10": {"highest_filled": -5.69, "lowest_empty": -1.4}, "HSE06-D3(BJ)": {"highest_filled": -6.39, "lowest_empty": -1.07}}}}, "precursor_on_the_clean_surfaces": {"HfO₂": {"cell": "1.19 nm², 105 atoms before the gas, 1×1 k-points and 540 eV", "whole_molecule": {"held_by": "no bond or hydrogen bond, going by distances", "shortest_distances_Å": {"its H to the face's Hf": 2.61}, "bader_charge_of_the_bound_molecule_e": 0.01, "binding_energy_eV": {"r²SCAN+rVV10": -0.59, "rev-vdW-DF2": -0.49, "optB88-vdW": -0.64, "HSE06-D3(BJ)": -0.73, "ωB97M-V": -0.66, "spread": "0.24 eV (41%)"}, "vibrations": "calculated", "desorption": {"log10_prefactor_per_second_at_500_C": 15.2, "log10_rate_constant_per_second": {"r²SCAN+rVV10": [12.0, 12.4, 12.7], "rev-vdW-DF2": [12.7, 13.0, "at once"], "optB88-vdW": [11.6, 12.1, 12.4], "HSE06-D3(BJ)": [10.9, 11.5, 11.9], "ωB97M-V": [11.5, 11.9, 12.3], "spread": [1.8, 1.5, null]}}}, "fastest_reaction_by_r²SCAN+rVV10_at_500_C": {"equation": "O–H* + SiH₃Me → O–SiH₂Me* + H₂", "sort": "exchange of its H with the face's O–H", "lengths_at_its_top_Å": {"O–H, parting": 1.22, "Si–H, parting": 2.82, "H–H, forming": 1.04, "Si–O, forming": 1.67}, "barrier_eV": {"r²SCAN+rVV10": 0.72, "rev-vdW-DF2": 0.72, "optB88-vdW": 0.83, "HSE06-D3(BJ)": 0.93, "ωB97M-V": 1.03, "spread": "0.31 eV (43%)"}, "top_eV": {"r²SCAN+rVV10": 0.13, "rev-vdW-DF2": 0.23, "optB88-vdW": 0.19, "HSE06-D3(BJ)": 0.2, "ωB97M-V": 0.36, "spread": "0.23 eV (177%)"}, "reaction_energy_with_the_by_product_in_the_gas_eV": {"r²SCAN+rVV10": -1.19, "rev-vdW-DF2": -1.11, "optB88-vdW": -1.21, "HSE06-D3(BJ)": -1.15, "ωB97M-V": -1.16, "spread": "0.10 eV (8%)"}, "desorption_barrier_of_the_by_product_eV": {"r²SCAN+rVV10": 0.08, "rev-vdW-DF2": 0.07, "optB88-vdW": 0.09, "HSE06-D3(BJ)": 0.1, "ωB97M-V": 0.09, "spread": "0.03 eV"}, "vibrations": "calculated", "log10_prefactor_per_second_at_500_C": 11.0}, "log10_rate_of_the_fastest_reaction_per_site_per_second": {"r²SCAN+rVV10": [-0.4, -0.4, -0.3], "rev-vdW-DF2": [-1.2, -1.0, -0.9], "optB88-vdW": [-0.9, -0.8, -0.7], "HSE06-D3(BJ)": [-1.0, -0.8, -0.7], "ωB97M-V": [-2.2, -1.9, -1.7], "spread": [1.8, 1.5, 1.4]}, "other_reactions": [{"equation": "SiH₃Me → SiH₂Me* + H*", "doubts": ["Some of these results are doubtful; see the notes after them."], "r²SCAN+rVV10": {"top_eV": 0.23, "reaction_energy_eV": 0.22}, "notes_on_the_results": {"doubts": ["At 500 °C its product mostly falls back.", "Its product is only a shoulder just past the saddle, and no settled form of it was found."]}}]}}, "comparison": {"about": "These are calculated steps on ideal slabs, and no forecast of whether or where a film grows, even where the methods agree. A rule that we built on such steps called 22 of 50 published cases of selective deposition rightly (44%), where always saying “no selectivity” gets 25. What follows comes from the same states as the rates above. The precursor's uptake is how often an empty site gains it for at least a second. Where the bound molecule stays that long, every collision is assumed to count, less any that a calculated saddle before that state turns back. Otherwise it's the collisions times the chance of its likeliest reaction that leaves its central atom there. It has a range where a product can fall back or carry that atom off, or where the whole molecule, if it ignored its neighbours, would fill most sites but leaves within a second, as the further step that uses that state up takes a second or no time. Where r²SCAN+rVV10 has a by-product leave within that second, its calculated exit is the further step, and gives no range.", "log10_of_the_precursor's_uptake_on_bare Si_over_that_on_HfO₂": {"r²SCAN+rVV10": [3.4, 3.0, "1.8 to 2.9"], "rev-vdW-DF2": [3.2, 2.6, "1.1 to 2.8"], "optB88-vdW": [3.0, 2.6, "1.5 to 2.6"], "HSE06-D3(BJ)": [4.5, 3.9, "2.7 to 3.8"], "spread": [1.5, 1.3, 1.6]}, "at_500_C": "By r²SCAN+rVV10, on bare Si the precursor is taken up by reacting (SiH₃Me → SiH₂Me* + H*), at about 10^3 s⁻¹. On bare Si a reaction whose path wasn't found could be faster. On HfO₂ the precursor is taken up by reacting (O–H* + SiH₃Me → O–SiH₂Me* + H₂), at about 10^0 s⁻¹. Its calculated uptake is at least tenfold faster on bare Si by all 4 methods."}}